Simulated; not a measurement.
{"formula": "Bi2Te3", "space_group": "R-3m", "property": "a dopant's or impurity's charge states, levels and formation energy", "of": {"defect": "Sc on Bi's site"}, "series": ["Guests on Bi's site in Bi2Te3 (R-3m)", "Sc on Bi's site in different crystals"], "results": {"r²SCAN+rVV10": {"method": {"name": "r²SCAN+rVV10 supercell at one k-point, searched from several starting structures in PBEsol, corrected for its size, and set against HSE06's band edges, with the energies of the states that are stable or nearly so from a larger supercell of 95 atoms at four k-points", "program": "VASP 6.6.1 for the supercells and the alignment of the band edges, and our DFT code for the host's permittivities, gap in HSE06 and competing phases, with our own scripts for the search, the relaxations and the size correction", "known_error": "As it's run here, against 16 measured levels of s and p elements on a site (12 in Si or Ge), this method was 0.09 eV off on average, or 7% of the gap (34% at worst), where guessing mid-gap is 31% off. That passed our mark. It gave no value for 2 more. For impurities of all sorts it missed our pass mark in Ge, since it lacked over a fifth of the levels and it often mistook the change from one guest to another: 29 levels were 24% of the gap off on average, and mostly too high. The tests of the method as it's run here weren't blind: the calculation, and our rules for which values count, were refined after results on those cases had been seen, though nothing was fitted to them. Formation energies were checked only for 8 interstitial 3d metals in Si, and were 0.43 eV (16%) from measured ones on average, and mostly too low.", "formation_energies": "They are VASP's, all lowered by 0.02 eV, which is our DFT code's difference from it on single points at a charge of 0, each with its own elements. That is because VASP's PAW files here are lighter."}, "values": {"host_band_gap_in_HSE06_eV": 0.84, "stable_charges": [0], "transition_levels": [], "formation_energy_with_fermi_level_at_valence_band_top_eV": {"0": 0.19}, "formation_energy_with_fermi_level_in_mid_gap_eV": 0.19, "growth_for_these_energies": {"favours_the_defect": "most", "chemical_potentials_from_elements_at_0_K_eV": {"Sc": -2.94, "Bi": 0.0}, "in_equilibrium_with": ["solid Sc₂Te₃ from the Materials Project"]}}, "bader_charges": {"method": "Bader's partition of r²SCAN+rVV10's density in our DFT code, on VASP's structures and spins, in units of e. They are usually much smaller than formal charges.", "by_the_cell's_charge": {"0": {"guest": 1.7, "atom_that_it_replaces": 0.74, "nearest_neighbours": [{"element": "Te", "count": 6, "mean_charge": -0.71, "in_the_perfect_crystal": -0.54}]}}}, "second_code": {"method": "Our DFT code repeated the stable states in r²SCAN+rVV10 as single points on VASP's structures and spins, with its own PAW files and its own energies of the elements. It then searched each for a lower electronic state, with the spin free and the atoms held. The structures, the band edges, any change in a larger supercell and any hydrogen-like estimate are taken from the first calculation, so those aren't checked.", "formation_energy_from_the_elements_in_mid_gap": {"VASP_eV": -2.73, "dft_eV": -2.75, "difference_as_percent": -0.7}, "search_by_charge": {"0": "It found no state more than 0.05 eV lower."}}}, "HSE06": {"method": {"name": "HSE06 supercell at one k-point, with the atoms relaxed from where r²SCAN+rVV10 left them after a search in PBEsol, and corrected for its size, with r²SCAN+rVV10's changes of energy in a larger supercell of 95 atoms at four k-points", "program": "Our DFT code, after the semilocal runs in VASP 6.6.1, with our own scripts for the search, the relaxations and the size correction", "known_error": "As it's run here, against 18 measured levels of s and p elements on a site (13 in Si or Ge), this method was 0.08 eV off on average, or 9% of the gap (36% at worst), and mostly too high, where guessing mid-gap is 32% off. That passed our mark. For impurities of all sorts it missed our pass mark in Ge, since it lacked over a fifth of the levels and it often mistook the change from one guest to another: 30 levels were 24% of the gap off on average, and mostly too high. The tests of the method as it's run here weren't blind: the calculation, and our rules for which values count, were refined after results on those cases had been seen, though nothing was fitted to them."}, "values": {"host_band_gap_eV": 0.86, "stable_charges": [0], "transition_levels": []}}, "DD-RSH-CAM": {"method": {"name": "DD-RSH-CAM supercell at one k-point, with the atoms relaxed from where r²SCAN+rVV10 left them after a search in PBEsol, and corrected for its size, with r²SCAN+rVV10's changes of energy in a larger supercell of 95 atoms at four k-points", "program": "Our DFT code, after the semilocal runs in VASP 6.6.1, with our own scripts for the search, the relaxations and the size correction", "known_error": "As it's run here, against 16 measured levels of s and p elements on a site (13 in Si or Ge), this method was 0.10 eV off on average, or 10% of the gap (42% at worst), and mostly too high, where guessing mid-gap is 31% off. That passed our mark. It gave no value for 2 more. For impurities of all sorts it missed our pass mark in Ge, since it lacked over a fifth of the levels and it often mistook the change from one guest to another: 30 levels were 23% of the gap off on average, and mostly too high. The tests of the method as it's run here weren't blind: the calculation, and our rules for which values count, were refined after results on those cases had been seen, though nothing was fitted to them."}, "values": {"host_band_gap_eV": 0.7, "stable_charges": [0], "transition_levels": []}}}, "formation_energy_from_the_elements_in_mid_gap": {"about": "The guest comes from its element at 0 K, and any atom that it replaces returns to its own, so no compound limits their chemical potentials. The Fermi level is in the middle of HSE06's gap, and each method has its own lowest charge there. The elements have r²SCAN's structures and magnetic orders in each method, but for weak moments and moves worth under 0.05 eV, and any change that r²SCAN found in a larger supercell is added in each. Unless it's noted otherwise, the r²SCAN and rev-vdW-DF2 values are VASP's, shifted by our DFT code's difference from it on single points in r²SCAN. The HSE06 value comes from the same code and supercells as its levels, with no dispersion forces. The rev-vdW-DF2 value comes from single points in VASP on r²SCAN's structures and spins, at each charge within 0.5 eV of the lowest in r²SCAN. HSE06's and rev-vdW-DF2's formation energies haven't been checked against measurements. HSE06's value rests on elemental Sc, and a hybrid is poorly suited to a metal with partly filled d bands.", "r²SCAN+rVV10": {"program": "VASP, shifted towards our DFT code", "charge": 0, "energy_eV": -2.75}, "HSE06": {"program": "our DFT code", "charge": 0, "energy_eV": -2.92, "by_charge_with_fermi_level_at_valence_band_top_eV": {"0": -2.92}}, "rev-vdW-DF2": {"program": "VASP, shifted towards our DFT code", "charge": 0, "energy_eV": -2.29}, "agreement": {"on_the_sign": "they agree", "spread_eV": 0.63, "spread_as_percent_of_the_mean_size": 24}}, "explaining_quantities": {"about": "These are for the first supercell, and the charges that came out stable, except those whose energy is only an estimate. Each functional relaxes from the last one's structure, and stops once it's predicted to gain under 8 meV more (16 in r²SCAN, after its first step), so distances may be a few hundredths of an Å off its own minimum, or still the last one's. One k-point can split bonds that should be equal, by as much as 6% for a soft centre in a narrow gap, and so a splitting of that size doesn't show a real distortion. A guest's move off its site may be false too. Orbitals are Kohn–Sham ones at the supercell's one k-point, which misses the band edges, and count from that functional's own valence-band top with no correction for the cell's charge, so they aren't transition levels. The nearest atoms needn't all be bonded.", "host_band_edges_on_r²SCAN+rVV10's_structure_with_the_mean_potentials_aligned": {"r²SCAN+rVV10": {"valence_band_top_eV": 0.0, "conduction_band_bottom_eV": 0.66}, "HSE06": {"valence_band_top_eV": -0.18, "conduction_band_bottom_eV": 0.66}}, "host_static_permittivity_in_r²SCAN_principal_values": [23.5, 102.9, 102.9], "r²SCAN+rVV10": {"moments_and_shares": "within VASP's atomic spheres", "nearest_atoms_of_the_replaced_atom_Å": {"Te": [3.05, 3.08, 3.11, 3.25, 3.27, 3.28]}, "by_charge": {"0": {"nearest_atoms_Å": {"Te": [2.97, 2.97, 2.99, 3.01, 3.02, 3.02]}, "guest_off_its_site_Å": 0.22, "largest_move_of_a_host_atom_Å": 0.27, "the_cell's_moment_μB": 0, "highest_filled_orbital": {"eV": -0.3, "percent_on_the_guest": 1}, "lowest_empty_orbital": {"eV": 1.15, "percent_on_the_guest": 7}}}}, "HSE06": {"moments_and_shares": "Hirshfeld's and Voronoi's, in our DFT code", "nearest_atoms_of_the_replaced_atom_Å": {"Te": [3.05, 3.07, 3.09, 3.25, 3.27, 3.27]}, "by_charge": {"0": {"nearest_atoms_Å": {"Te": [2.95, 2.96, 2.98, 3.0, 3.0, 3.0]}, "guest_off_its_site_Å": 0.23, "largest_move_of_a_host_atom_Å": 0.29, "the_cell's_moment_μB": 0, "highest_filled_orbital": {"eV": -0.3, "percent_on_the_guest": 1}, "lowest_empty_orbital": {"eV": 1.44, "percent_on_the_guest": 3}}}}, "DD-RSH-CAM": {"moments_and_shares": "Hirshfeld's and Voronoi's, in our DFT code", "nearest_atoms_of_the_replaced_atom_Å": {"Te": [3.05, 3.08, 3.11, 3.25, 3.27, 3.28]}, "by_charge": {"0": {"nearest_atoms_Å": {"Te": [2.96, 2.96, 2.98, 3.0, 3.0, 3.01]}, "guest_off_its_site_Å": 0.23, "largest_move_of_a_host_atom_Å": 0.3, "the_cell's_moment_μB": 0, "highest_filled_orbital": {"eV": -0.33, "percent_on_the_guest": 1}, "lowest_empty_orbital": {"eV": 1.25, "percent_on_the_guest": 2}}}}}, "structure": {"host": {"relaxed_in": "r²SCAN+rVV10", "relaxed_by": "our DFT code", "cell": {"a": 4.395, "c": 31.38}, "sites": [["Bi", "6c", 0, 0, 0.3984], ["Te", "3a", 0, 0, 0], ["Te", "6c", 0, 0, 0.2137]], "starting_structure": "a measured one from the Crystallography Open Database"}, "defect_in_r²SCAN+rVV10": {"supercell_vectors_Å": [[-10.987, 3.806, 0.0], [-2.197, 6.344, -10.46], [-2.197, -8.881, -10.46]], "the_16_nearest_atoms_from_the_guest_by_charge_Å": {"0": [["Te", -2.06, -1.21, 1.76], ["Te", 2.04, -1.21, 1.79], ["Te", -0.01, 2.35, 1.85], ["Te", -2.09, 1.22, -1.8], ["Te", -0.01, -2.42, -1.8], ["Te", 2.11, 1.26, -1.76], ["Bi", -4.36, 0.01, 0.19], ["Bi", 2.17, 3.78, 0.26], ["Bi", 4.36, 0.0, 0.22], ["Bi", -2.18, 3.78, 0.24], ["Bi", 2.2, -3.79, 0.19], ["Bi", -2.18, -3.79, 0.2], ["Bi", -2.18, -1.25, -3.94], ["Bi", 2.21, -1.26, -3.91], ["Bi", 0.0, 2.58, -3.9], ["Te", -4.38, -2.52, -1.86]]}}}, "notes": {"on all the methods": ["Charges from +2 to −2 were calculated, in a supercell of 50 atoms whose images lie 11.6 Å apart. There, at one mean-value k-point, away from Γ, VASP relaxed 37 defect structures with PBEsol, and then, with r²SCAN+rVV10, the best at each charge that the defect held. A relaxation stops, often at its first step in the second functional, once it is predicted to gain under 4 meV more in the first or 8 meV in the second (16 after its first step), and that gain is counted. One that runs out of steps may have up to 50 meV left. The size correction (after Kumagai and Oba) uses a static permittivity of 23 to 103 by axis. Of the structures in PBEsol, 4 began from random distortions, at a charge of 0. Where PBEsol left other forms near the best there, the lowest few were relaxed in r²SCAN+rVV10 too. That stage found no clearly lower state that is counted.", "An electron that might trap itself beside it wasn't sought.", "Only the nearest neighbours are listed, so longer bonds may be left out.", "Every value leaves out spin–orbit coupling, which in r²SCAN+rVV10 narrows the host's gap by 0.60 eV (88%).", "The host was relaxed with its symmetry kept. On a coarser k-mesh that both codes took, VASP's gap with the supercell's PAW files differs from our DFT code's in HSE06 by −0.060 eV (−7.1%), and in DD-RSH-CAM by −0.023 eV (−3.4%). The conduction-band bottom is set by our DFT code's gap, so depths below it from VASP's cells would change by as much against VASP's own.", "DD-RSH-CAM's share of exact exchange comes from the electronic permittivity in r²SCAN, and wasn't made self-consistent. Fitted to the screening in the random-phase approximation on r²SCAN's bands, its inverse range is 1.16 Å⁻¹.", "Spin–orbit coupling closes the host's gap in r²SCAN, or nearly does, and may invert its bands, so that gap's change may understate how far the edges move.", "The search can still miss a lower structure. In 91 settled defects of a random sample, twelve further random starting structures at each charge that they held lowered the least energy at some Fermi level by over 0.1 eV in 11, in r²SCAN's first supercell. The median of those falls was 0.4 eV (17% of the gap), and the largest 1.9 eV. Counting unstable charges too, 27 of 424 states fell by over 0.1 eV. This record's values include no such further random structures.", "To scale any error here, 0.1 eV is 12% of this crystal's gap in HSE06. The tests and other runs of ours that the methods' notes cite mostly used earlier builds of the programs."], "on r²SCAN+rVV10": ["Aligned by the mean electrostatic potential, HSE06's valence-band top lies 0.18 eV below r²SCAN+rVV10's, and its conduction-band bottom level with r²SCAN+rVV10's, whose gap is 0.66 eV with the supercell's settings. Unless it is said below, a deep level stays put while those edges move, so its depth changes by that edge's shift.", "With r²SCAN+rVV10, VASP also relaxed the states that are stable or nearly so in a larger supercell, of 95 atoms whose images lie 15.2 Å apart, and corrected them likewise. That changed their energies by −0.28 eV at 0. In that cell they and the perfect crystal were last relaxed with four k-points in place of one, which by itself changed their energies by up to 0.21 eV. The results include those changes, while the structures are the first cell's. Any other charge takes the change of the nearest one that was repeated. Counting from the valence-band top, the first cell alone gave no level in the gap. A still larger cell might move the formation energy by up to as much again, either way.", "The defect is neutral at every Fermi level, with no level in the gap. No positive state was found to be stable in the gap (though the crossing (+2/0) lies only 0.36 eV inside the valence band).", "At a charge of 0, it has 6 Te at 2.97 to 3.02 Å, where Bi had 6 Te at 3.06 to 3.26 Å.", "At a charge of +2 it or the atoms near it can rearrange, but the best such structure that was found misses being stable by 0.73 eV where it comes nearest: it has 6 Te at 2.89 to 3.09 Å, where Bi had 6 Te at 3.06 to 3.26 Å, and lies 0.5 Å off the site, and 2 Te atoms have moved 0.8 Å towards the defect's site, and two Te have formed a bond of 2.81 Å.", "Where Sc has a partly filled d or f shell, its levels are less sure, since r²SCAN misplaces such a shell.", "The chemical potentials rest on energies at 0 K in r²SCAN+rVV10, by our DFT code, of the elements, the host and any competing phases, each relaxed within its symmetry and searched for lower magnetic states in small cells. Those phases were picked from lists of known and predicted crystals by earlier calculations and learned potentials' estimates, so one may have been missed. Unmeasured cells that seem to be only the host with a little of the guest weren't counted.", "The formation energy depends only on the difference between the two chemical potentials, and other pairs may give the same."], "on HSE06": ["Our DFT code then relaxed the perfect cell and two of the defect's structures in HSE06, on the same lattice but without dispersion forces. The perfect cell's atoms moved by up to 0.03 Å, which gained 0.03 eV, and the defect's structures were given the same moves beforehand. The valence-band top and the gap of 0.86 eV are HSE06's by our DFT code for the crystal's own cell, whose atoms were relaxed likewise, but on a k-mesh and with its symmetry kept. That widened the gap by 0.02 eV.", "At each structure's end our DFT code searched for a lower electronic state, with the net spin free. The atoms were held in that search, so it can miss a state that is lower only once they have moved. For the states that count it found none more than 0.03 eV lower.", "With r²SCAN+rVV10, VASP also relaxed the states that are stable or nearly so in a larger supercell, of 95 atoms whose images lie 15.2 Å apart, and corrected them likewise. That changed their energies by −0.28 eV at 0. In that cell they and the perfect crystal were last relaxed with four k-points in place of one, which by itself changed their energies by up to 0.21 eV. HSE06 wasn't run in that cell, and its energies at those charges are given the same changes. Any other charge takes the change of the nearest one that was repeated.", "The defect is neutral at every Fermi level, with no level found in the gap. No positive state was found to be stable in the gap (though the crossing (+2/0) lies only 0.26 eV inside the valence band). No negative state was found to be stable in the gap.", "Counting from the valence-band top, the study from r²SCAN+rVV10's energies, in HSE06's gap of 0.84 eV on r²SCAN's structure, has no level in the gap.", "At a charge of 0, it has 6 Te at 2.95 to 3.00 Å, where Bi had 6 Te at 3.05 to 3.25 Å.", "At a charge of +2 it can rearrange, but the best such structure that was found misses being stable by 0.52 eV where it comes nearest: it has 6 Te at 2.88 to 3.07 Å, where Bi had 6 Te at 3.05 to 3.25 Å, and lies 0.5 Å off the site, and 2 Te atoms have moved 0.8 Å towards the defect's site, and two Te have formed a bond of 2.75 Å.", "The defect's own relaxation in HSE06 gained 0.03 eV at +2 and 0.01 eV at 0.", "Where Sc has a partly filled d or f shell, its levels are less sure, since its starting structures and spins come from semilocal functionals, and a hybrid too can misplace such a shell."], "on DD-RSH-CAM": ["Our DFT code then relaxed the perfect cell and two of the defect's structures in DD-RSH-CAM, on the same lattice but without dispersion forces. The perfect cell's atoms hardly moved. The valence-band top and the gap of 0.70 eV are DD-RSH-CAM's by our DFT code for the crystal's own cell, whose atoms were relaxed likewise, but on a k-mesh and with its symmetry kept. That hardly changed the gap. DD-RSH-CAM's share of exact exchange falls from 100% at short range to 4% at long range, which is the inverse of the crystal's electronic permittivity, and is half way between at 0.4 Å.", "At each structure's end our DFT code searched for a lower electronic state, with the net spin free. The atoms were held in that search, so it can miss a state that is lower only once they have moved. For the states that count it found none more than 0.03 eV lower.", "With r²SCAN+rVV10, VASP also relaxed the states that are stable or nearly so in a larger supercell, of 95 atoms whose images lie 15.2 Å apart, and corrected them likewise. That changed their energies by −0.28 eV at 0. In that cell they and the perfect crystal were last relaxed with four k-points in place of one, which by itself changed their energies by up to 0.21 eV. DD-RSH-CAM wasn't run in that cell, and its energies at those charges are given the same changes. Any other charge takes the change of the nearest one that was repeated.", "The defect is neutral at every Fermi level, with no level found in the gap. No positive state was found to be stable in the gap (though the crossing (+2/0) lies only 0.42 eV inside the valence band). No negative state was found to be stable in the gap.", "Counting from the valence-band top, the study from r²SCAN+rVV10's energies, in HSE06's gap of 0.8 eV, has no level in the gap.", "At a charge of 0, it has 6 Te at 2.96 to 3.01 Å, where Bi had 6 Te at 3.06 to 3.26 Å.", "The defect's own relaxation in DD-RSH-CAM gained 0.01 eV at +2 and 0.01 eV at 0.", "Where Sc has a partly filled d or f shell, its levels are less sure, since its starting structures and spins come from semilocal functionals, and a hybrid too can misplace such a shell."]}, "run_times": ["HSE06 single point, with a search for lower states, in our DFT code (50 atoms): 195 s on 8 vCPUs (AMD EPYC).", "HSE06 relaxation, with a search for lower states, in our DFT code (50 atoms): 16 s on one H200.", "HSE06 band edges of the host in our DFT code, 2 runs (5 atoms): 8 to 13 s each on 16 vCPUs (AMD EPYC, Intel Xeon).", "HSE06 relaxation of the host's own cell in our DFT code (5 atoms): 56 s on 8 vCPUs (Intel Xeon).", "HSE06 relaxation, with a search for lower states, in our DFT code, 2 runs (50 atoms): 491 to 545 s each on 8 vCPUs (Intel Xeon).", "DD-RSH-CAM single point, with a search for lower states, in our DFT code (50 atoms): 228 s on 8 vCPUs (AMD EPYC).", "DD-RSH-CAM relaxation, with a search for lower states, in our DFT code, 3 runs (50 atoms): 136 to 681 s each on 8 vCPUs (AMD EPYC, Intel Xeon).", "DD-RSH-CAM band edges of the host in our DFT code (5 atoms): 8 s on 16 vCPUs (AMD EPYC).", "DD-RSH-CAM relaxation of the host's own cell in our DFT code (5 atoms): 15 s on 8 vCPUs (AMD EPYC).", "HSE06 single point of a reference in our DFT code, 2 runs (2 atoms): 16 to 18 s each on 8 vCPUs (AMD EPYC).", "r²SCAN+rVV10 single point, with a search for lower states, in our DFT code, 2 runs (50 atoms): 40 to 98 s each on 8 vCPUs (AMD EPYC).", "r²SCAN+rVV10 single point of a reference in our DFT code, 2 runs (2 atoms): 6 to 11 s each on 8 vCPUs (Intel Xeon)."]}